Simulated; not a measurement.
{"formula": "Ba9Bi3N2", "space_group": "P-3m1", "property": "Bader charges", "method": {"name": "r²SCAN+rVV10, with Bader's analysis of the density", "program": "our DFT code", "known_error": "In our tests on over 100 crystals, our DFT code's and VASP's mean charges of an element differed by 0.01 e in the median, and by about 0.3 e at most, in perchlorates, where our DFT code's match a calculation with all the electrons."}, "notes": ["Sites are numbered by element in the order of the structure's list, and are given only where an element's atoms differ by 0.05 e or more.", "A Bader charge is not an oxidation state: in a salt it's usually smaller, and in an alloy it also counts how the atoms share the space.", "Our own script averages the atoms' charges, and gives any maximum of the density on a bond between two like atoms of a non-metal or metalloid to those atoms.", "Electrons between the atoms, as in an electride, count as an atom's unless the density has a maximum there.", "The values leave out spin–orbit coupling.", "The remaining notes are on the crystal's structure and ground state.", "r²SCAN+rVV10 can give a metal moments that are too large, or that the real one lacks, and can choose the wrong order."], "structure": {"cell": {"a": 7.779, "c": 9.558}, "sites": [["Ba", "3e", 0.5, 0, 0], ["Ba", "6i", 0.1722, 0.8278, 0.3241], ["Bi", "1a", 0, 0, 0], ["Bi", "2d", "1/3", "2/3", 0.6662], ["N", "2d", "1/3", "2/3", 0.181]], "relaxed_in": "r²SCAN+rVV10", "starting_structure": "a calculated one from the Alexandria database"}, "values": {"mean_charges_e": {"Ba": 1.08, "Bi": -1.92, "N": -1.83}, "charges_of_unlike_sites_e": {"Ba1": 1.15, "Ba2": 1.04}, "mean_basin_volumes_Å3": {"Ba": 31.3, "Bi": 59.5, "N": 18.2}, "electrons_outside_the_atoms_per_formula_unit": 0.27}, "ground_state": {"method": "r²SCAN+rVV10", "program": "our DFT code", "energy_above_hull_meV_per_atom": 57, "magnetic_order": "ferromagnetic"}, "notes_on_the_results": {"notes": ["The density has maxima away from the nuclei, whose 0.27 electrons per formula unit belong to no atom."]}, "run_times": {"this_property": ["Our DFT code, r²SCAN+rVV10 single point with Bader charges (14 atoms, 243 k-points, spin-polarised): 53 s on 16 vCPUs (AMD EPYC)."]}}